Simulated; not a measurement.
{"formula": "BaAg4Al", "space_group": "P-6m2", "property": "electric field gradients and quadrupole couplings", "method": {"name": "r²SCAN", "program": "dft", "known_error": "In our tests on 74 crystals, 83 quadrupole couplings of various elements lay typically 10% from the measured ones, and within 25% four times in five, though small ones can be far off."}, "notes": ["The gradients are for atoms at rest. Vzz is the tensor's principal value of largest size. A coupling is the size of eQVzz/h, for the isotope's tabulated quadrupole moment Q (Stone, IAEA, INDC(NDS)-0833, 2021). A site's number counts its element's sites in the structure's order."], "caution": "Some of these results are doubtful; see the notes after them.", "structure": {"cell": {"a": 5.971, "c": 4.367}, "sites": [["Ba", "1a", 0, 0, 0], ["Ag", "1c", "1/3", "2/3", 0], ["Ag", "3k", 0.5034, 0.4966, 0.5], ["Al", "1e", "2/3", "1/3", 0]], "relaxed_in": "r²SCAN", "starting_structure": "a calculated one, made by putting other elements into a structure from the Materials Project or the Crystallography Open Database and relaxing it with the learned potential PET-OMat"}, "values": {"sites": {"Ba": {"Vzz_1e21_V_per_m2": 11.9, "asymmetry": 0.0, "isotope": "137Ba", "quadrupole_coupling_size_MHz": 67.7, "highest_NQR_line_MHz": 33.8}, "Ag1": {"Vzz_1e21_V_per_m2": -4.99, "asymmetry": 0.0}, "Ag2": {"Vzz_1e21_V_per_m2": 10.1, "asymmetry": 0.05}, "Al": {"Vzz_1e21_V_per_m2": -0.83, "asymmetry": 0.0, "Vzz_axis": "along c", "isotope": "27Al", "quadrupole_coupling_size_MHz": 2.93, "highest_NQR_line_MHz": 0.88}}}, "ground_state": {"method": "r²SCAN", "program": "dft", "energy_above_hull_meV_per_atom": 64, "magnetic_order": "none"}, "notes_on_the_results": {"notes": ["At Al, a coarser mesh of k-points changes the gradient by 9%.", "By Löwdin's projections, Al's p orbital along the axis of Vzz holds 0.91 electrons, and the two across it 0.88 each on average. These counts move charge from anions to cations, so they compare only between sites with like neighbours, and to about 0.03 electron. In our tests an imbalance of under 0.2 electron followed the gradient poorly.", "At Ba, Ag1 and Ag2, a coarser mesh of k-points may change the gradient by up to a quarter, or by 0.04 × 10²¹ V/m² where it is small."]}, "run_times": {"this_property": ["r²SCAN single point with electric field gradients (6 atoms, 3,724 k-points): 17 s on 16 vCPUs (AMD EPYC).", "r²SCAN single point with electric field gradients (6 atoms, 1,815 k-points): 33 s on 4 vCPUs (AMD EPYC).", "r²SCAN single point (6 atoms, 891 k-points): 18 s on 4 vCPUs (AMD EPYC).", "Together these used 7.9 vCPU-minutes."]}}